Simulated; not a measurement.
{"material": "amorphous Si₅₃Y₂₄Zr₂₃ oxynitride with 30% N", "family": "silicate glasses and oxynitrides", "design": {"base": "Si", "second": "Zr", "second_percent": 23, "third": "Y", "third_percent": 24, "fourth": null, "fourth_percent": 0, "nitrogen": 30}, "nominal_atomic_percent": {"N": 18.61, "O": 43.43, "Si": 20.12, "Y": 9.11, "Zr": 8.73}, "method": "One cell of this glass, which learned potentials quenched from the melt and DFT then relaxed. One cell's values scatter about the glass's. Springs kept the hot anions from pairing. So fast a quench leaves more disorder than a real glass has, and the composition may really crystallise or unmix. VASP then calculated the cells in r²SCAN+rVV10 at one k-point, without spin. A cell counts as relaxed if no force is over 0.15 eV/Å. A learned potential proposes how the ions follow a strain or a field, and directions in which it slides are pinned. That can leave one cell's modulus a fifth too high. The moduli are Voigt's averages, an upper bound. Neighbours are counted within 1.32 times the cation's usual distance to its three nearest anions, and their means are over the cations. The mean bond length averages each kind of bond's median. The formation energy is from the elements' crystals and molecules, whose runs had their own cutoff and k-meshes, with no correction. The electrons' responses are plain r²SCAN's. The spectrum is of independent electrons on a finer mesh, with the empty bands raised by HSE06's shift. Tauc's line is fitted where α is 30,000 to 200,000 per cm, and no gap is given where it ends well below the cells' lowest transitions. The index is at 633 nm, from ε∞ in a finite field, with that spectrum's dispersion.", "check_against_measurements": {"summary": "Against measurements on dense films and bulk glasses of oxides and oxynitrides, this method's mean error, and its root-mean-square error in a change, were: density 1% low and 5% (45 cases); Young's modulus 18% low and 21% (29 cases); index 1% high and 3% (34 cases); dielectric constant κ 3% low and 37% (76 cases); Tauc gap 13% low and 23% (31 cases, and 1 with no value). Over amorphous materials of all sorts, they were 1% high and 2% for 50 bond lengths, and 1% high and 13% for 53 coordination numbers. No formation energy or thermal conductivity was compared.", "properties": {"density": {"bar": "met", "least_change_taken_as_resolved": "12%"}, "Young's modulus": {"bar": "missed, with an error in a change of 21% (23% among films), against a bar of 11% and 64% for predicting no change", "least_change_taken_as_resolved": "26%"}, "refractive index": {"bar": "missed, with an error in a change of 4.1% among films, against a bar of 3.5% and 19% for predicting no change", "least_change_taken_as_resolved": "7%"}, "dielectric constant κ": {"bar": "missed, with an error in a change of 37% (45% among films), against a bar of 15% and 90% for predicting no change", "least_change_taken_as_resolved": "45%"}, "Tauc gap": {"bar": "missed, with an error in a change of 23%, against a bar of 9% and 39% for predicting no change", "least_change_taken_as_resolved": "26%"}, "mean bond length": {"bar": "missed, with an error in a change of 2.7% among films, against a bar of 2% and 22% for predicting no change", "least_change_taken_as_resolved": "4%"}, "mean coordination number": {"bar": "missed, with an error in a change of 13% (15% among films), against a bar of 10% and 69% for predicting no change", "least_change_taken_as_resolved": "17%"}}}, "atoms_in_the_cell": {"N": 19, "O": 43, "Si": 20, "Y": 9, "Zr": 9}, "density_g_per_cm3": 3.905, "youngs_modulus_gpa": 95.925, "mean_coordination": 4.921, "mean_bond_length_angstrom": 2.005, "formation_energy_ev_per_atom": -2.694, "static_dielectric_constant": 12.798, "refractive_index": 1.945, "tauc_gap_ev": 4.188, "bulk_modulus_gpa": 91.937, "shear_modulus_gpa": 36.168, "electronic_dielectric_constant": 3.658, "hse06_gap_between_levels_at_gamma_ev": 3.843, "failures": [], "structure_from_the_learned_potential": {"cubic_cell_side_angstrom": 11.021, "positions_angstrom": {"N": [[0.655, 5.372, 4.246], [1.311, 3.784, 6.657], [4.821, 6.12, 5.919], [2.121, 9.328, 2.526], [5.585, 8.987, 4.395], [6.724, 4.251, 1.726], [9.823, 2.224, 7.349], [6.534, 6.719, 3.301], [10.142, 7.175, 0.402], [6.765, 4.358, 6.97], [0.498, 2.614, 10.937], [10.557, 9.505, 3.044], [6.637, 9.278, 9.318], [1.601, 6.667, 1.8], [1.277, 0.589, 3.855], [4.317, 4.616, 2.849], [3.979, 0.453, 8.37], [1.214, 1.03, 6.753], [10.696, 4.728, 1.654]], "O": [[3.895, 8.966, 6.821], [4.317, 6.218, 10.914], [4.281, 10.046, 10.849], [3.431, 6.433, 8.429], [1.711, 9.509, 5.331], [4.946, 1.492, 10.779], [6.005, 10.408, 6.834], [2.355, 0.819, 10.423], [10.486, 2.177, 2.47], [9.928, 5.202, 6.328], [10.718, 2.525, 4.945], [4.374, 3.296, 5.948], [5.22, 4.384, 9.296], [7.223, 0.9, 1.933], [10.818, 0.159, 9.791], [7.592, 8.271, 6.812], [7.949, 4.618, 9.426], [0.903, 5.294, 10.419], [4.319, 8.169, 2.334], [2.739, 7.426, 4.474], [2.565, 3.975, 0.926], [6.686, 9.319, 2.035], [8.89, 3.021, 0.748], [9.746, 6.723, 3.114], [1.419, 8.678, 10.41], [6.113, 6.474, 8.715], [6.363, 4.314, 4.461], [8.224, 9.682, 4.243], [4.71, 0.319, 3.255], [1.093, 6.552, 6.677], [7.429, 1.733, 4.38], [10.239, 8.138, 5.204], [9.027, 4.166, 3.712], [0.563, 0.179, 1.187], [8.366, 10.645, 7.749], [10.381, 10.709, 5.576], [8.909, 7.619, 9.151], [10.764, 9.148, 8.049], [3.808, 0.296, 5.677], [2.722, 3.458, 9.467], [8.627, 9.473, 10.994], [1.915, 3.007, 3.418], [7.318, 7.261, 0.273]], "Si": [[5.474, 4.531, 5.88], [5.8, 8.186, 2.857], [5.937, 5.09, 3.024], [10.455, 3.118, 1.115], [0.366, 6.133, 0.747], [0.261, 2.477, 6.547], [1.041, 10.962, 5.471], [0.818, 0.925, 10.8], [10.228, 5.203, 3.301], [7.118, 9.618, 7.741], [6.673, 4.899, 8.538], [4.378, 10.55, 7.042], [3.884, 0.407, 10.052], [9.784, 9.545, 4.564], [0.575, 2.13, 3.656], [0.882, 10.433, 2.567], [7.75, 8.281, 10.089], [1.662, 3.855, 10.575], [0.541, 5.147, 5.993], [4.652, 6.03, 9.363]], "Y": [[9.837, 7.363, 7.181], [6.394, 10.681, 0.196], [3.765, 2.005, 4.223], [3.037, 2.467, 7.609], [8.528, 3.406, 5.891], [8.437, 5.361, 0.284], [4.708, 3.775, 0.42], [3.089, 8.166, 0.565], [8.79, 8.289, 1.914]], "Zr": [[6.678, 10.972, 3.693], [10.603, 8.891, 10.061], [2.374, 4.97, 2.762], [3.081, 7.169, 6.585], [0.878, 7.719, 3.622], [7.854, 2.756, 2.552], [6.33, 7.434, 5.419], [3.484, 9.482, 4.065], [10.19, 0.25, 7.8]]}}, "structure_relaxed_by_dft": {"cubic_cell_side_angstrom": 11.008, "positions_angstrom": {"N": [[0.633, 5.382, 4.24], [1.326, 3.783, 6.641], [4.83, 6.149, 5.943], [2.112, 9.313, 2.494], [5.562, 8.96, 4.37], [6.678, 4.213, 1.737], [9.826, 2.221, 7.345], [6.49, 6.69, 3.255], [10.142, 7.182, 0.396], [6.803, 4.387, 6.996], [0.49, 2.616, 10.91], [10.536, 9.478, 3.033], [6.622, 9.264, 9.271], [1.605, 6.655, 1.809], [1.254, 0.556, 3.841], [4.314, 4.459, 2.962], [4.008, 0.496, 8.354], [1.218, 1.014, 6.749], [10.695, 4.722, 1.659]], "O": [[3.878, 9.018, 6.837], [4.287, 6.15, 10.922], [4.276, 10.036, 10.823], [3.432, 6.487, 8.428], [1.735, 9.476, 5.299], [4.923, 1.495, 10.786], [6.01, 10.429, 6.782], [2.339, 0.816, 10.377], [10.51, 2.177, 2.471], [9.918, 5.183, 6.319], [10.718, 2.511, 4.945], [4.415, 3.324, 5.986], [5.182, 4.361, 9.242], [7.231, 0.865, 1.928], [10.773, 0.167, 9.777], [7.574, 8.265, 6.781], [7.907, 4.561, 9.507], [0.927, 5.302, 10.421], [4.295, 8.179, 2.301], [2.743, 7.37, 4.452], [2.554, 3.961, 0.965], [6.666, 9.307, 2.025], [8.875, 3.014, 0.766], [9.647, 6.683, 3.082], [1.406, 8.766, 10.412], [6.12, 6.462, 8.772], [6.405, 4.368, 4.513], [8.202, 9.662, 4.244], [4.674, 0.311, 3.215], [1.099, 6.552, 6.662], [7.327, 1.736, 4.375], [10.219, 8.097, 5.175], [9.018, 4.121, 3.7], [0.549, 0.181, 1.176], [8.36, 10.633, 7.713], [10.379, 10.666, 5.565], [8.888, 7.576, 9.123], [10.76, 9.116, 8.028], [3.825, 0.367, 5.645], [2.746, 3.456, 9.49], [8.608, 9.452, 10.952], [1.945, 2.996, 3.456], [7.299, 7.255, 0.269]], "Si": [[5.5, 4.567, 5.928], [5.775, 8.159, 2.821], [5.917, 5.05, 3.047], [10.443, 3.112, 1.118], [0.368, 6.132, 0.758], [0.278, 2.469, 6.544], [1.059, 10.935, 5.465], [0.805, 0.925, 10.774], [10.194, 5.188, 3.297], [7.103, 9.614, 7.7], [6.675, 4.887, 8.572], [4.383, 10.592, 7.007], [3.874, 0.41, 10.03], [9.767, 9.515, 4.55], [0.604, 2.111, 3.663], [0.865, 10.412, 2.55], [7.718, 8.249, 10.041], [1.666, 3.852, 10.584], [0.545, 5.142, 5.986], [4.633, 6.012, 9.361]], "Y": [[9.817, 7.334, 7.161], [6.395, 10.664, 0.177], [3.914, 2.153, 4.149], [3.058, 2.488, 7.599], [8.516, 3.387, 5.894], [8.398, 5.357, 0.347], [4.677, 3.722, 0.401], [3.059, 8.153, 0.546], [8.776, 8.295, 1.907]], "Zr": [[6.648, 10.929, 3.69], [10.568, 8.871, 10.041], [2.37, 4.973, 2.794], [3.079, 7.22, 6.57], [0.903, 7.712, 3.645], [7.832, 2.725, 2.547], [6.338, 7.403, 5.374], [3.497, 9.559, 3.997], [10.184, 0.251, 7.781]]}}, "run_times": ["melt and quench on the learned potential PET-MAD-S 1.6 (with VASP's single points, to correct its pressure), 6 runs (100 to 103 atoms): 3,221 to 3,569 s each on 4 vCPUs (Intel Xeon).", "r²SCAN+rVV10 relaxation in VASP, 6 runs (100 to 103 atoms): 281 to 1,370 s each on 16 vCPUs (AMD EPYC, Intel Xeon).", "r²SCAN response to a field in VASP, 4 runs (100 to 103 atoms): 846 to 2,690 s each on 16 vCPUs (AMD EPYC, Intel Xeon).", "r²SCAN+rVV10 force constants in VASP, 4 runs (100 to 103 atoms): 518 to 1,537 s each on 16 vCPUs (AMD EPYC).", "r²SCAN+rVV10 elastic constants in VASP, 6 runs (100 to 103 atoms): 727 to 1,200 s each on 16 vCPUs (AMD EPYC, Intel Xeon).", "HSE06 levels in VASP, 4 runs (100 to 103 atoms): 209 to 339 s each on 16 vCPUs (AMD EPYC).", "r²SCAN optical spectrum in VASP, 4 runs (100 to 103 atoms): 539 to 1,161 s each on 16 vCPUs (AMD EPYC, Intel Xeon)."]}